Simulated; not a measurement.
{"formula": "Ca3Pt2Zn9", "space_group": "Immm", "property": "orbital make-up of the electronic states", "method": {"name": "r²SCAN, with Löwdin's projections of the states", "program": "our DFT code", "known_error": "In our tests on 61 crystals, our DFT code and VASP agreed within 0.05 eV on a centre and 1 point on a share nine times in ten, but another choice of orbitals often changes a share by 10 to 60% of itself, and typically moves a centre by 0.1 eV, or by 0.3 for an early metal's d and 0.7 for a metal's p."}, "notes": ["Our DFT code projects the states on free atoms' orbitals, made orthogonal by Löwdin's method, and our own script averages over energy, so counts and shares are approximate.", "A shell's centre is the mean energy of the middle 80% of its filled states, over all its element's atoms, and its marks are the means around their 10% and 90% points. Its count includes its share of the bonds, so a formally empty shell has one too.", "In our tests against measurement (in arXiv:1505.05245 and arXiv:2007.11150), r²SCAN put the d states of Zn and Cd 1.6 to 3.2 eV too high.", "Energies are from the Fermi level, and states are counted down to −12 eV, or −17 for Zn 3d. A shell may have gaps between its marks, so its centre is a mean and needn't be a level. Weight in a distant band can pull a mark far out, and the centre too.", "Densities of states are of both spins, and are converged to about 5%, except beside narrow peaks and in dips. Those at the Fermi level are averaged over about 0.1 eV, so beside a steep edge they take in its tail.", "The empty d shell of Ca is projected on for the shares, and not for the counts.", "The d shell of Ca is wide enough to take in part of the neighbours' states, so its weight at the Fermi level can be too high.", "These states are calculated without spin–orbit coupling, which would split Pt 5d."], "caution": "Some of these results are doubtful; see the notes after them.", "structure": {"cell": {"a": 4.279, "b": 9.026, "c": 12.964}, "sites": [["Ca", "2a", 0, 0, 0], ["Ca", "4i", 0, 0, 0.3108], ["Pt", "4h", 0, 0.2076, 0.5], ["Zn", "2d", 0.5, 0, 0.5], ["Zn", "8l", 0, 0.28, 0.1229], ["Zn", "8l", 0, 0.3548, 0.3266]], "relaxed_in": "r²SCAN", "starting_structure": "a calculated one from the Alexandria database"}, "values": {"filled_shells": {"Pt 5d": {"electrons_per_atom": 9.4, "centre_eV": -3.25, "lower_mark_eV": -5.1, "upper_mark_eV": -2.0}, "Zn 3d": {"electrons_per_atom": 10.0, "centre_eV": -7.49, "lower_mark_eV": -8.0, "upper_mark_eV": -7.0}}, "states_at_the_fermi_level_per_eV_per_atom": 0.39, "mean_states_per_eV_per_atom_in_ranges_from_the_fermi_level": {"−1.5 to 0 eV": 0.38, "−0.3 to 0 eV": 0.39, "0 to 0.3 eV": 0.42, "0 to 1.5 eV": 0.38}, "shares_at_the_fermi_level_percent": {"Ca 3d": 29, "Pt 5d": 7, "Zn 3d": 1, "the rest": 63}, "states_at_the_fermi_level_per_eV_per_atom_of_its_element": {"Ca 3d": 0.52, "Pt 5d": 0.2, "Zn 3d": 0.007}}, "ground_state": {"method": "r²SCAN", "program": "our DFT code", "energy_above_hull_meV_per_atom": 39, "magnetic_order": "none"}, "notes_on_the_results": {"notes": ["Within 1.5 eV of the Fermi level the density of states, per eV and atom and averaged over about 0.1 eV, is highest (0.43) at −0.60 eV. Within 1.5 eV of the Fermi level it is lowest (0.30) at −1.25 eV.", "The rest of the states lies in shells that aren't named, such as most elements' outer s, or in no orbital, as between the atoms. At the Fermi level it is so large that the named shells are a poor description. Most metals' empty p shells aren't projected on, so their neighbours' counts and shares take in part of that weight."]}, "run_times": {"this_property": ["Our DFT code, r²SCAN single point with density of states, 2 runs (14 atoms, 9×9×9 k-mesh, 17×17×17 k-mesh for the density of states): 1.8 to 1.9 min each on 16 vCPUs (AMD EPYC).", "Of these, the runs added for the analysis of the shells (methods run: r²SCAN) used 30 vCPU-minutes.", "Of these, the runs added for the analysis of the Fermi level (methods run: r²SCAN) used 29 vCPU-minutes.", "A calculation may also rest on runs that weren't added for it."]}}